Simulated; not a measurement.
{"formula": "UCrB4", "space_group": "Pbam", "property": "Bader charges", "method": {"name": "r²SCAN, with Bader's analysis of the density", "program": "our DFT code", "known_error": "In our tests on over 100 crystals, our DFT code's and VASP's mean charges of an element differed by 0.01 e in the median, and by about 0.3 e at most, in perchlorates, where our DFT code's match a calculation with all the electrons."}, "notes": ["Sites are numbered by element in the order of the structure's list, and are given only where an element's atoms differ by 0.05 e or more.", "A Bader charge is not an oxidation state: in a salt it's usually smaller, and in an alloy it also counts how the atoms share the space.", "Our own script averages the atoms' charges, and gives any maximum of the density on a bond between two like atoms of a non-metal or metalloid to those atoms.", "Electrons between the atoms, as in an electride, count as an atom's unless the density has a maximum there.", "The values leave out spin–orbit coupling.", "The remaining notes are on the crystal's structure and ground state.", "A partly filled 5f shell has several states in r²SCAN, and a calculation can end in one that is up to 0.1 eV per atom above the lowest, with another gap and another ranking of the magnetic orders. In our tests, r²SCAN's volumes for metals with moments on uranium ran from 4% too small to 7% too large.", "DFT can miss strong correlation in the 5f bands of uranium, so the real states at the Fermi level may be quite different.", "r²SCAN can give a metal moments that are too large, or that the real one lacks, and can choose the wrong order."], "caution": "The crystal's structure or ground state is in some doubt; see the notes after the results.", "structure": {"cell": {"a": 5.927, "b": 11.476, "c": 3.461}, "sites": [["U", "4g", 0.1262, 0.1506, 0], ["Cr", "4g", 0.1312, 0.4118, 0], ["B", "4h", 0.0277, 0.6915, 0.5], ["B", "4h", 0.1146, 0.5458, 0.5], ["B", "4h", 0.1355, 0.9665, 0.5], ["B", "4h", 0.2156, 0.8128, 0.5]], "relaxed_in": "r²SCAN", "starting_structure": "a calculated one from the Materials Project"}, "values": {"mean_charges_e": {"U": 1.66, "Cr": 0.87, "B": -0.63}, "charges_of_unlike_sites_e": {"B1": -0.63, "B2": -0.66, "B3": -0.6, "B4": -0.65}, "mean_basin_volumes_Å3": {"U": 16.6, "Cr": 9.2, "B": 8.3}}, "ground_state": {"method": "r²SCAN", "program": "our DFT code", "energy_above_hull_meV_per_atom": 0, "magnetic_order": "antiferromagnetic"}, "notes_on_the_results": {"notes": ["The remaining notes are on the crystal's structure and ground state.", "The ground state's moments on uranium are the spins alone, without the orbital moments that spin–orbit coupling brings. The real moments on uranium, and their order, may be quite different, and in many such metals they vanish.", "Spin–orbit coupling takes the ground state's density of states at the Fermi level from 0.42 to 0.52 per eV per atom."]}, "run_times": {"this_property": ["Our DFT code, r²SCAN single point with Bader charges (24 atoms, 360 k-points, spin-polarised): 2.1 min on 16 vCPUs (AMD EPYC)."]}}